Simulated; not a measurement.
{"formula": "HfVO4", "space_group": "I4_1md", "property": "spontaneous polarisation and its reversal", "method": {"name": "r²SCAN+U (U = 1 eV on V), with a search for a non-polar structure from which the Berry phase could be followed, at 0 K", "program": "The DFT code, with our own scripts for that search", "known_error": "The error of these figures isn't known, since our tests against measurement counted no such run."}, "notes": ["References were sought only in the crystal's primitive cell. An antipolar order that needs a larger cell wasn't tried, and could lie far lower, even below the crystal.", "The values leave out spin–orbit coupling.", "The remaining notes are on the crystal's structure and ground state.", "r²SCAN+U can choose the wrong magnetic order, or give one to a crystal that really has none.", "A U can give moments to a compound with one d electron that really has none, as it does the metal SrVO₃, and VO₂, whose ions really pair."], "caution": "Some of these results are doubtful; see the notes after them.", "structure": {"cell": {"a": 6.593, "c": 6.208}, "sites": [["Hf", "4a", 0, 0, 0], ["V", "4a", 0, 0, 0.4952], ["O", "8b", 0, 0.1908, 0.2673], ["O", "8b", 0, 0.2122, 0.7525]], "relaxed_in": "r²SCAN+U (U = 1 eV on V)", "starting_structure": "a calculated one from the Alexandria database"}, "values": {"spontaneous_polarisation_μC_per_cm2": null, "switching_barrier_upper_bound_meV_per_atom": null, "polar_well_depth_upper_bound_meV_per_atom": null, "ideal_switching_field_upper_bound_MV_per_cm": null}, "ground_state": {"method": "r²SCAN+U", "program": "dft", "energy_above_hull_meV_per_atom": 84, "magnetic_order": "ferromagnetic"}, "notes_on_the_results": {"notes": ["No polarisation or barrier is given. The reference is a non-polar structure halfway to the reversed crystal, but it came out with no gap, or one under 0.15 eV, which in a magnet may be a failing of the calculation. Each atom is taken straight to a nearby place of its kind in the reversed copy, so routes on which a group turns far, and most on which layers slide, aren't tried.", "Relaxed with its symmetry held, the reference has space group I4_1/amd, and came out 46.8 meV per atom above the crystal.", "With its own axes and origin (choice 2), it has a = 6.743 Å and c = 6.294 Å, with Hf at 4a (0, 0.75, 0.125), V at 4b (0, 0.25, 0.375) and O at 16h (0, 0.0581, 0.1829).", "This reference did relax, but we give no depth for the polar well where a calculation on its route failed or is in doubt.", "With a U this crystal's electrons have several states, which weren't searched again in the reference. That could therefore lie lower, so its energy, the well's depth and the field aren't given as values. Where a reference slides back into the crystal, it is relaxed again from a symmetric filling of the orbitals, which can leave it tens of meV per atom too high.", "The remaining notes are on the crystal's structure and ground state.", "Another structure of this formula, one from Alexandria in space group C2/m, lies 36 meV per atom below the crystal."]}, "run_times": {"this_property": ["r²SCAN+U relaxation, 8 runs (12 atoms, spin-polarised): from 12 s to 48 s (both of those: 8×8×8 k-mesh, 2 steps) on 16 vCPUs, summing to 3.5 min.", "r²SCAN+U single point (12 atoms, 9×9×9 k-mesh, spin-polarised): 37 s on 16 vCPUs (Intel Xeon).", "Together these used 67 vCPU-minutes."]}}